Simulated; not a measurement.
{"material": "amorphous SiO₂/largely crystalline HfO₂ with an oxide layer of 75% Be and 25% Tb", "family": "dipole layers between amorphous silica and largely crystalline hafnia", "design": {"dopant": "Be", "codopant": "Tb", "share": 25}, "added_cations_1e14_per_cm2": {"Be": 5.44, "Tb": 1.81}, "method": "Learned potentials made this structure. NEP89 quenched the two films, and PET-MAD relaxed them, and then, with every mass set to 25 u, melted the middle of the stack at 5000 K, held it at 3200 K for 4.5 ps, cooled it to 1400 K in 9 ps and then to 100 K, and relaxed it. r²SCAN in our DFT code at 500 eV (PAW, Γ point, dipole correction) then relaxed it for up to 12 steps, towards 0.12 eV/Å. Atoms tagged 0 stayed where the potentials put them, and those tagged 2 moved as one body. The undoped stacks' and crystalline oxides' values were calculated beforehand in our DFT code, with the same PAW files. A threshold shift is the vacuum step of a blank, which is the same stack with a layer of HfO₂, less this stack's. The learned potential is poor for open 4f shells, so it melted Y in place of Tb, and only the DFT relaxation tells the two apart. There Tb is trivalent, with its 4f electrons held in the core, so their levels are left out of the gap.", "check_against_measurements": "This method missed its check: for six elements, differences between mean shifts were 0.32 V off, where 0.25 was allowed and predicting no change gives 0.44. That supports a large change's direction, and not its size. The other quantities are unchecked. No measured shift was compared for Be. No measured shift was compared for Tb.", "limits": "There is no silicon channel, gate metal or fixed charge, and the layer was put at the interface by hand. The potentials have no explicit long-range electrostatics. PET-MAD's energies favour large dipoles more than r²SCAN's do, so it probably exaggerates differences between layers. The slab's free faces can set its gap. The melt's height is fixed by an assumed volume for each oxide, which the added thickness mostly repeats.", "note": "This is one small glass. Its step scatters from glass to glass by 0.6 to 1.2 V, depending on the layer, so only the mean of many is a prediction. A state's shares are as our DFT code divides it among the atoms, and another division would give other shares.", "caution": "Some of these results are doubtful; see the notes after them.", "zero_of_the_shifts": "The blank only adds HfO₂ to HfO₂, which should shift nothing, yet its vacuum step lies 0.26 ± 0.05 V from that of the stack with no layer, for an unknown cause. So the zero of these shifts is unsure by about that much, and those from the blank were mostly more negative than the measured ones. This layer's mean shift is negative from the blank and positive from the stack with no layer, so the calculation doesn't show which way it moves a threshold.", "threshold_shift_of_all_cells_V": {"mean": -0.131, "standard_error": 0.073, "cells": 128, "mean_from_the_stack_with_no_layer": 0.133}, "r2SCAN": {"vacuum_step_hafnia_less_silica_eV": -1.903, "slab_gap_eV": 4.159, "highest_filled_state_shares": {"Si": 0.0, "O": 0.94, "Hf": 0.05, "Be": 0.0, "Tb": 0.01}, "lowest_empty_state_shares": {"Si": 0.0, "O": 0.39, "Hf": 0.61, "Be": 0.0, "Tb": 0.0}, "threshold_shift_V": 1.051, "largest_force_left_eV_per_angstrom": 0.053, "dopants": {"Be": {"effective_coordination_number": 2.91, "oxygen_bond_angstrom": 1.551, "share_of_its_oxygens_on_Si": 0.54, "share_of_its_oxygens_on_Hf": 0.54}, "Tb": {"effective_coordination_number": 6.17, "oxygen_bond_angstrom": 2.302, "share_of_its_oxygens_on_Si": 0.31, "share_of_its_oxygens_on_Hf": 0.92}}, "Si_O_Si_bridges": 42, "oxygens_on_one_Si": 12, "O_O_bonds": 0}, "structure_from_the_learned_potentials": {"cell_angstrom": [10.5, 10.5, 28.0], "elements": "Si O Si O O O O O O Si O O O O Si Si O Si O Si O O O O Si O Si Si O O Si O O Si Si Si O O O Si O Si O O O Si Si Si Si O O O O O O O O O O O Si Si O O Si O O Si O O O O O O O Hf Hf O O Hf O O O Hf O O Hf O Hf O O Hf O Hf O O Hf Hf O O Hf O O Hf O O O O Hf Hf Hf O O O O O Hf O Hf O O O O O O O O Hf Hf O O O Hf Hf Hf O O O O O O Hf Hf O Be Tb O Be O O Be O O O Tb O O O Be Be Be", "tags": "00010100001101010001111001111001111101100101001000011001000111011110001111212111112121212121211111221211212122221112212222211211122122121222122211111111111111111", "positions_angstrom": [[9.522, 5.212, 6.425], [1.116, 10.161, 7.635], [8.882, 2.516, 6.418], [2.918, 0.125, 13.872], [2.77, 6.05, 5.592], [8.418, 2.492, 12.316], [8.828, 3.955, 5.641], [6.67, 3.954, 8.991], [2.35, 8.626, 5.71], [1.227, 9.735, 6.046], [7.09, 9.679, 18.212], [8.775, 4.925, 12.909], [7.623, 1.512, 6.151], [4.167, 8.281, 10.014], [9.323, 7.994, 6.364], [3.417, 4.409, 9.166], [2.025, 3.406, 5.33], [4.542, 7.228, 8.875], [2.175, 1.933, 7.381], [2.275, 1.592, 13.536], [8.162, 0.354, 10.811], [0.923, 1.726, 9.724], [2.285, 2.011, 11.968], [5.944, 7.46, 8.057], [6.15, 8.318, 6.677], [4.169, 10.298, 11.61], [7.748, 5.218, 14.164], [9.824, 7.868, 9.485], [3.134, 0.224, 9.206], [8.635, 5.38, 7.792], [1.447, 2.0, 5.923], [5.959, 9.931, 9.724], [6.234, 2.131, 10.921], [7.696, 10.308, 14.298], [9.163, 3.831, 11.77], [1.421, 2.828, 10.859], [1.71, 0.561, 5.202], [4.294, 3.094, 9.478], [6.693, 1.641, 17.046], [3.375, 7.465, 6.161], [9.518, 6.581, 5.582], [7.374, 1.371, 11.784], [7.717, 8.217, 6.257], [4.311, 5.732, 9.489], [3.365, 7.484, 7.786], [2.111, 4.739, 6.306], [0.731, 7.274, 11.331], [8.258, 4.146, 8.768], [6.875, 0.624, 7.317], [3.033, 4.495, 7.602], [9.944, 7.774, 7.871], [6.877, 0.586, 13.119], [0.242, 3.499, 11.772], [5.924, 9.937, 6.769], [8.842, 2.826, 8.016], [8.331, 8.45, 9.819], [4.935, 7.755, 5.705], [0.576, 4.932, 6.804], [10.242, 9.147, 5.676], [0.521, 8.645, 10.351], [7.586, 9.879, 9.647], [5.819, 2.657, 9.436], [5.98, 1.523, 8.309], [10.186, 6.47, 10.293], [4.295, 9.906, 10.081], [8.79, 4.213, 10.272], [6.216, 5.335, 13.8], [1.67, 0.915, 8.533], [10.326, 1.927, 6.046], [8.086, 10.448, 8.162], [2.126, 4.084, 10.111], [2.166, 6.685, 11.632], [3.705, 1.742, 16.742], [4.783, 8.929, 18.813], [1.416, 4.782, 22.793], [10.421, 2.602, 18.642], [8.421, 6.227, 21.263], [4.673, 3.704, 18.647], [9.532, 9.304, 17.473], [10.345, 7.969, 18.657], [1.738, 3.7, 18.117], [1.429, 1.333, 19.152], [6.664, 2.392, 20.787], [8.342, 5.654, 17.054], [1.409, 2.339, 22.73], [4.666, 4.188, 15.721], [3.164, 3.635, 22.369], [1.329, 6.395, 19.027], [6.666, 3.642, 22.373], [9.869, 4.248, 17.437], [4.919, 10.033, 22.79], [1.285, 5.476, 17.039], [10.162, 7.634, 20.772], [3.144, 7.832, 18.562], [8.082, 4.16, 15.379], [1.545, 8.947, 18.687], [8.37, 0.351, 17.131], [3.159, 2.32, 18.606], [6.669, 10.362, 20.976], [8.421, 10.039, 22.787], [6.515, 2.6, 18.707], [3.169, 5.106, 20.978], [1.376, 7.129, 15.308], [6.531, 7.884, 18.742], [10.165, 10.361, 20.966], [1.243, 4.392, 15.284], [3.163, 2.384, 20.782], [10.119, 6.748, 16.985], [4.919, 0.976, 21.267], [10.168, 8.888, 22.356], [1.416, 0.973, 21.255], [10.157, 2.388, 20.776], [3.484, 8.951, 16.652], [0.516, 9.55, 14.917], [8.398, 6.74, 18.991], [8.417, 2.346, 22.739], [4.919, 6.224, 21.266], [7.032, 4.391, 17.987], [3.17, 8.887, 22.36], [6.679, 7.64, 20.781], [3.172, 7.633, 20.777], [3.17, 10.358, 20.969], [4.913, 4.785, 22.798], [3.417, 8.2, 13.411], [3.223, 6.18, 17.204], [1.418, 7.591, 22.725], [4.923, 1.206, 19.131], [2.403, 8.773, 15.06], [9.951, 7.796, 14.568], [8.428, 7.596, 22.738], [6.668, 5.112, 20.984], [8.547, 9.05, 13.818], [8.416, 0.98, 21.261], [1.418, 6.219, 21.259], [5.068, 5.255, 17.459], [4.911, 2.342, 22.743], [8.467, 1.599, 19.019], [4.924, 7.592, 22.736], [8.418, 4.79, 22.794], [10.167, 5.106, 20.973], [4.95, 6.431, 19.17], [6.674, 8.889, 22.366], [10.164, 3.636, 22.365], [1.419, 10.033, 22.78], [3.057, 6.714, 12.868], [9.963, 3.04, 15.336], [6.494, 6.723, 17.032], [10.395, 0.379, 14.599], [10.096, 1.619, 16.978], [3.068, 2.801, 14.317], [3.623, 9.644, 12.798], [8.401, 6.5, 14.995], [6.841, 10.019, 15.626], [3.438, 5.431, 13.737], [5.146, 10.434, 17.172], [0.732, 1.578, 14.103], [8.898, 0.816, 14.941], [0.012, 7.451, 12.782], [3.925, 2.805, 15.651], [2.5, 4.363, 14.356], [4.828, 5.019, 14.326]]}, "structure_after_r2SCAN": {"cell_angstrom": [10.5, 10.5, 28.0], "elements": "Si O Si O O O O O O Si O O O O Si Si O Si O Si O O O O Si O Si Si O O Si O O Si Si Si O O O Si O Si O O O Si Si Si Si O O O O O O O O O O O Si Si O O Si O O Si O O O O O O O Hf Hf O O Hf O O O Hf O O Hf O Hf O O Hf O Hf O O Hf Hf O O Hf O O Hf O O O O Hf Hf Hf O O O O O Hf O Hf O O O O O O O O Hf Hf O O O Hf Hf Hf O O O O O O Hf Hf O Be Tb O Be O O Be O O O Tb O O O Be Be Be", "tags": "00010100001101010001111001111001111101100101001000011001000111011110001111212111112121212121211111221211212122221112212222211211122122121222122211111111111111111", "positions_angstrom": [[9.522, 5.212, 6.425], [1.116, 10.161, 7.635], [8.882, 2.516, 6.418], [3.067, 0.49, 13.836], [2.77, 6.05, 5.592], [8.456, 2.524, 12.2], [8.828, 3.955, 5.641], [6.67, 3.954, 8.991], [2.35, 8.626, 5.71], [1.227, 9.735, 6.046], [7.112, 10.246, 18.169], [8.878, 4.908, 12.956], [7.623, 1.512, 6.151], [4.171, 8.296, 10.012], [9.323, 7.994, 6.364], [3.422, 4.438, 9.152], [2.025, 3.406, 5.33], [4.542, 7.228, 8.875], [2.175, 1.933, 7.381], [2.367, 1.928, 13.494], [8.105, 0.339, 10.804], [0.94, 1.759, 9.718], [2.376, 2.18, 11.9], [5.944, 7.46, 8.057], [6.15, 8.318, 6.677], [4.26, 10.462, 11.513], [7.759, 5.442, 14.063], [9.778, 7.909, 9.474], [3.122, 0.218, 9.169], [8.635, 5.38, 7.792], [1.447, 2.0, 5.923], [5.943, 9.92, 9.636], [6.208, 2.178, 10.892], [7.726, 10.613, 14.282], [9.195, 3.876, 11.726], [1.439, 2.904, 10.798], [1.71, 0.561, 5.202], [4.268, 3.105, 9.456], [6.689, 2.177, 16.893], [3.375, 7.465, 6.161], [9.518, 6.581, 5.582], [7.36, 1.433, 11.722], [7.717, 8.217, 6.257], [4.33, 5.74, 9.495], [3.365, 7.484, 7.786], [2.111, 4.739, 6.306], [0.686, 7.449, 11.327], [8.258, 4.146, 8.768], [6.875, 0.624, 7.317], [3.033, 4.495, 7.602], [9.944, 7.774, 7.871], [6.832, 0.773, 13.101], [0.267, 3.555, 11.724], [5.924, 9.937, 6.769], [8.842, 2.826, 8.016], [8.263, 8.424, 9.793], [4.935, 7.755, 5.705], [0.576, 4.932, 6.804], [10.242, 9.147, 5.676], [0.406, 8.784, 10.329], [7.557, 9.868, 9.626], [5.794, 2.674, 9.409], [5.98, 1.523, 8.309], [10.19, 6.555, 10.322], [4.302, 9.926, 10.027], [8.794, 4.314, 10.259], [6.268, 5.591, 13.574], [1.67, 0.915, 8.533], [10.326, 1.927, 6.046], [8.086, 10.448, 8.162], [2.103, 4.177, 10.06], [2.162, 6.962, 11.577], [3.694, 2.248, 16.616], [4.787, 9.477, 18.681], [1.403, 5.412, 22.636], [10.419, 3.177, 18.479], [8.408, 6.857, 21.106], [4.66, 4.257, 18.482], [9.542, 9.844, 17.3], [10.331, 8.509, 18.486], [1.74, 4.241, 17.942], [1.41, 1.914, 19.007], [6.651, 3.021, 20.63], [8.315, 6.133, 16.899], [1.396, 2.968, 22.573], [4.703, 4.66, 15.595], [3.152, 4.264, 22.212], [1.285, 6.948, 18.833], [6.653, 4.271, 22.216], [9.899, 4.813, 17.267], [4.906, 10.662, 22.632], [1.28, 6.012, 16.848], [10.15, 8.264, 20.615], [3.147, 8.379, 18.401], [7.997, 4.486, 15.37], [1.534, 9.481, 18.525], [8.364, 0.886, 17.035], [3.146, 2.884, 18.452], [6.656, 10.991, 20.819], [8.409, 10.669, 22.63], [6.5, 3.146, 18.548], [3.156, 5.735, 20.82], [1.457, 7.508, 15.247], [6.544, 8.429, 18.58], [10.152, 10.99, 20.809], [1.286, 4.823, 15.13], [3.151, 3.014, 20.625], [10.061, 7.312, 16.748], [4.906, 1.605, 21.11], [10.156, 9.518, 22.198], [1.404, 1.602, 21.098], [10.144, 3.018, 20.619], [3.494, 9.421, 16.529], [0.561, 9.894, 14.727], [8.404, 7.299, 18.839], [8.404, 2.976, 22.582], [4.906, 6.853, 21.109], [7.024, 4.948, 17.905], [3.157, 9.516, 22.203], [6.666, 8.269, 20.624], [3.159, 8.262, 20.62], [3.158, 10.987, 20.812], [4.9, 5.414, 22.64], [3.463, 8.53, 13.326], [3.23, 6.68, 17.087], [1.405, 8.221, 22.568], [4.912, 1.774, 18.987], [2.444, 9.164, 14.938], [9.968, 8.126, 14.551], [8.415, 8.225, 22.581], [6.655, 5.741, 20.827], [8.531, 9.321, 13.842], [8.404, 1.609, 21.104], [1.405, 6.848, 21.102], [5.059, 5.802, 17.308], [4.899, 2.971, 22.586], [8.46, 2.174, 18.884], [4.911, 8.222, 22.579], [8.405, 5.419, 22.637], [10.154, 5.735, 20.816], [4.955, 6.999, 19.014], [6.661, 9.519, 22.208], [10.151, 4.265, 22.208], [1.407, 10.662, 22.623], [3.102, 7.069, 12.757], [9.992, 3.504, 15.128], [6.502, 7.252, 16.86], [10.45, 0.75, 14.526], [10.078, 2.167, 16.84], [3.136, 3.208, 14.179], [3.719, 9.964, 12.759], [8.42, 6.763, 14.806], [6.874, 10.434, 15.624], [3.497, 5.798, 13.593], [5.132, 10.964, 17.05], [0.84, 1.928, 14.086], [8.942, 1.162, 14.823], [-0.02, 7.609, 12.784], [3.965, 3.284, 15.526], [2.538, 4.759, 14.205], [4.879, 5.376, 14.156]]}, "notes_on_the_results": {"known_limit": "Where our DFT code holds a lanthanide's 4f shell in the core, it uses pslibrary's PAW files with an added f projector. That projector was set by agreement with VASP, so a repeat in VASP isn't wholly independent. "}, "run_times": ["melt and quench of 2 cells with the learned potential PET-MAD, 64 runs (161 atoms): 2,638 to 6,477 s each on 4 vCPUs (AMD EPYC, Intel Xeon).", "r²SCAN relaxation in our DFT code, 128 runs (161 atoms): 132 to 972 s each on 16 vCPUs (AMD EPYC, Intel Xeon).", "HSE06 single point in our DFT code, 4 runs (161 atoms): 801 to 875 s each on 16 vCPUs (AMD EPYC, Intel Xeon)."]}